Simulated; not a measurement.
{"series": "Mo adatoms on Cu(111), under strain", "what_changes": "the biaxial strain", "about": "These values are gathered from the members' own records, and the series may have further members that aren't given here. A pair of members is compared in the methods that have both. The methods disagree on it if two put it in opposite orders, each by more than any stated margin, and it's otherwise too close to tell if one is within that margin. Signs are counted likewise. A percentage is null where the mean size is within the margin. Agreement between methods doesn't show that they're right.", "quantities": [{"quantity": "barrier for hopping, in the easiest direction, in eV", "methods_and_checks": [{"for": ["3% of biaxial compression", "1.5% of biaxial compression", "1.5% of biaxial tension", "3% of biaxial tension"], "about": "Plane-wave PAW in the DFT code. Sites and paths were searched on a learned potential that was corrected to each member's first method, and were converged in every semilocal one, while any hybrid's values are single points. A barrier for hopping is the highest saddle on the lowest route that was found from the adatom's lowest site to a copy of it, less that site's energy. On flat faces, mostly of metals, r²SCAN+rVV10's barriers have a median error of 26% against 87 measurements, which misses our mark of 20%. No strained, capped, alloyed or partly covered metal was among them."}, {"for": ["no strain"], "about": "Plane-wave PAW in the DFT code. Sites and paths were searched on a learned potential that was corrected to each member's first method, and were converged in every semilocal one, while any hybrid's values are single points. A barrier for hopping is the highest saddle on the lowest route that was found from the adatom's lowest site to a copy of it, less that site's energy. On flat faces, mostly of metals, r²SCAN+rVV10's barriers have a median error of 26% against 87 measurements, which misses our mark of 20%."}], "members": [{"member": "3% of biaxial compression", "r²SCAN+rVV10": 0.01, "PBEsol": 0.016, "RPBE": 0.01}, {"member": "1.5% of biaxial compression", "r²SCAN+rVV10": 0.019, "PBEsol": 0.019, "RPBE": 0.017}, {"member": "no strain", "r²SCAN+rVV10": 0.021, "PBEsol": 0.021, "RPBE": 0.019}, {"member": "1.5% of biaxial tension", "r²SCAN+rVV10": 0.024, "PBEsol": 0.021, "RPBE": 0.02}, {"member": "3% of biaxial tension", "r²SCAN+rVV10": 0.025, "PBEsol": 0.018, "RPBE": 0.018}], "agreement": {"margin": 0.02, "all methods": {"on_each_member's_sign": {"agree": 0, "disagree": 0, "too_close_to_tell": 5}, "on_each_pair's_order": {"agree": 0, "disagree": 0, "too_close_to_tell": 10}}, "PBEsol against r²SCAN+rVV10": {"on_each_member's_sign": {"agree": 2, "disagree": 0, "too_close_to_tell": 3}, "on_each_pair's_order": {"agree": 0, "disagree": 0, "too_close_to_tell": 10}, "mean_difference": -0.0008, "mean_absolute_difference_as_percent_of_the_mean_size": null, "mean_absolute_difference_in_changes_between_members_as_percent_of_their_mean_size": null}, "RPBE against r²SCAN+rVV10": {"on_each_member's_sign": {"agree": 0, "disagree": 0, "too_close_to_tell": 5}, "on_each_pair's_order": {"agree": 0, "disagree": 0, "too_close_to_tell": 10}, "mean_difference": -0.003, "mean_absolute_difference_as_percent_of_the_mean_size": null, "mean_absolute_difference_in_changes_between_members_as_percent_of_their_mean_size": null}}}, {"quantity": "adsorption energy, in eV", "methods_and_checks": ["Plane-wave PAW in the DFT code. Sites and paths were searched on a learned potential that was corrected to each member's first method, and were converged in every semilocal one, while any hybrid's values are single points. An adsorption energy is from the clean slab and the free atom, and is negative where the atom binds. Against 26 measured adsorption energies of metal atoms, nearly all on metals, r²SCAN+rVV10's median error is 26% (0.53 eV; always guessing the measured median gives 15%), and it binds too strongly in 21. That misses our mark of 10%."], "members": [{"member": "3% of biaxial compression", "r²SCAN+rVV10": -2.571, "PBEsol": -2.874, "RPBE": -1.969}, {"member": "1.5% of biaxial compression", "r²SCAN+rVV10": -2.54, "PBEsol": -2.854, "RPBE": -1.993}, {"member": "no strain", "r²SCAN+rVV10": -2.536, "PBEsol": -2.866, "RPBE": -2.032}, {"member": "1.5% of biaxial tension", "r²SCAN+rVV10": -2.532, "PBEsol": -2.879, "RPBE": -2.004}, {"member": "3% of biaxial tension", "r²SCAN+rVV10": -2.488, "PBEsol": -2.845, "RPBE": -1.961}], "agreement": {"margin": 0.02, "all methods": {"on_each_member's_sign": {"agree": 5, "disagree": 0}, "on_each_pair's_order": {"agree": 2, "disagree": 3, "too_close_to_tell": 5}}, "PBEsol against r²SCAN+rVV10": {"on_each_member's_sign": {"agree": 5, "disagree": 0}, "on_each_pair's_order": {"agree": 3, "disagree": 0, "too_close_to_tell": 7}, "mean_difference": -0.33, "mean_absolute_difference_as_percent_of_the_mean_size": 13.0, "mean_absolute_difference_in_changes_between_members_as_percent_of_their_mean_size": 81.0}, "RPBE against r²SCAN+rVV10": {"on_each_member's_sign": {"agree": 5, "disagree": 0}, "on_each_pair's_order": {"agree": 3, "disagree": 3, "too_close_to_tell": 4}, "mean_difference": 0.542, "mean_absolute_difference_as_percent_of_the_mean_size": 21.4, "mean_absolute_difference_in_changes_between_members_as_percent_of_their_mean_size": 124.1}}}]}